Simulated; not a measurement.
{"formula": "IrPS", "space_group": "P2_13", "property": "point defect", "of": {"defect": "O on S's site"}, "method": {"name": "HSE06 supercell at one k-point, with the atoms held where r²SCAN left them after a search in PBEsol, and corrected for its size", "program": "VASP 6.6.1, with our DFT code for the band gap and the permittivities, and pydefect 0.10.1 for the correction"}, "notes": ["An electron that might trap itself beside it wasn't sought. Only the nearest neighbours are listed, so longer bonds may be left out.", "In such a compound of Ir, HSE06's gap may be too wide as well as too narrow, and the levels' depths err with it.", "The remaining notes are on the crystal's structure and ground state.", "The gap in r²SCAN is typically 20 to 30% too narrow, by our tests."], "caution": "Some of these results are doubtful; see the notes after them.", "structure": {"cell": {"a": 5.667}, "sites": [["Ir", "4a", 0.2562, 0.2562, 0.2562], ["P", "4a", 0.8616, 0.8616, 0.8616], ["S", "4a", 0.64, 0.64, 0.64]], "relaxed_in": "r²SCAN", "starting_structure": "a calculated one from the Materials Project"}, "values": {"host_band_gap_eV": 2.71, "stable_charges": [0], "transition_levels": []}, "ground_state": {"method": "r²SCAN", "program": "our DFT code", "energy_above_hull_meV_per_atom": 14, "magnetic_order": "none"}, "notes_on_the_results": {"notes": ["Charges from +2 to −2 were calculated, in a supercell of 48 atoms whose images lie 9.8 Å apart. There, at one mean-value k-point, away from Γ, VASP relaxed 17 defect structures with PBEsol, and then, with r²SCAN, the best at each charge that the defect held. A relaxation stops, often at its first step in the second functional, once it is predicted to gain under 4 meV more in the first or 8 meV in the second, and that gain is counted. One that runs out of steps may have up to 50 meV left. The size correction (after Kumagai and Oba) uses a static permittivity of 15.6.", "VASP then ran HSE06 on two of the defect's structures and on the perfect cell, with the atoms held. Those are the states that were stable in r²SCAN or might become so, and the hybrid hasn't tested any other charge. The valence-band top is the perfect cell's highest level, moved by r²SCAN's step from its k-point to the true top, and the gap of 2.7 eV is HSE06's by our DFT code. These values leave out spin–orbit coupling, which narrows the ground state's gap by 0.06 eV.", "A carrier is widely spread in the hybrid. In so small a cell its exchange with itself and the size correction then make its level too deep, so that isn't settled.", "A charge of −1 isn't counted, since its last carriers are probably the band's own, which only so small a cell holds near the defect.", "As the Fermi level rises through the gap, the defect's charge seems to go from 0 to −1. (0/−1) isn't settled, and came out 2.67 eV above the valence-band top and 0.04 eV below the conduction-band bottom. No positive state was found to be stable in the gap.", "Counting from the valence-band top, the study from r²SCAN's energies, in the same gap, has no level in the gap.", "At a charge of 0, it has 1 P at 1.71 Å and 3 Ir at 2.45 to 2.51 Å, where S had 1 P at 2.18 Å and 3 Ir at 2.41 Å, and lies 0.3 Å off the site. At a charge of −1, with one unpaired electron and 44% of the atoms' spin on three Ir, it has 1 P at 1.69 Å and 3 Ir at 2.46 to 2.55 Å, where S had 1 P at 2.18 Å and 3 Ir at 2.41 Å, and lies 0.3 Å off the site.", "At a charge of −1 a carrier has a wide orbital, which in so small a cell gains up to 0.18 eV too much by exchange with itself, so it may be bound that much less.", "The remaining notes are on the crystal's structure and ground state.", "The crystal lies 14 meV per atom above another structure of this formula, one built by analogy with a form of IrSbS, in space group Pca2_1."], "on_the_method": {"known_error": "This sort of defect wasn't checked systematically, but donors' levels deeper than 0.1 eV were 0.3 eV from measured ones on average, and anion vacancies' 0.5 eV."}}, "run_times": {"this_property": ["Our DFT code, r²SCAN single point (12 atoms, 54 k-points): 9 s on 4 vCPUs (Intel Xeon).", "Our DFT code, HSE06 single point with band energies (12 atoms, 54 k-points, bands at 5 k-points): 49 s on 16 vCPUs (AMD EPYC).", "Our DFT code, r²SCAN single point with band energies (12 atoms, 5×5×5 k-mesh, bands at 4 k-points): 8 s on 4 vCPUs (Intel Xeon).", "Our DFT code, r²SCAN DFPT Γ-point phonons, permittivity and Born charges with their ground state (12 atoms, 5×5×5 k-mesh, further k-points of its own for the field's response): 25 s on 16 vCPUs (AMD EPYC).", "pydefect, finite-size charge corrections, 16 runs: 2 to 3 s each on 4 vCPUs (AMD EPYC), summing to 33 s.", "Its runs, timed or not, include those on the perfect crystal, and the semilocal search for the defect's structures."]}}